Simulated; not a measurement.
{"formula": "Sc2HfIr2", "space_group": "P-3m1", "property": "orbital make-up of the electronic states", "method": {"name": "r²SCAN, with Löwdin's projections of the states", "program": "our DFT code", "known_error": "In our tests on 61 crystals, our DFT code and VASP agreed within 0.05 eV on a centre and 1 point on a share nine times in ten, but another choice of orbitals often changes a share by 10 to 60% of itself, and typically moves a centre by 0.1 eV, or by 0.3 for an early metal's d and 0.7 for a metal's p."}, "notes": ["Our DFT code projects the states on free atoms' orbitals, made orthogonal by Löwdin's method, and our own script averages over energy, so counts and shares are approximate.", "A shell's centre is the mean energy of the middle 80% of its filled states, over all its element's atoms, and its marks are the means around their 10% and 90% points. Its count includes its share of the bonds, so a formally empty shell has one too.", "Energies are from the Fermi level, and states are counted down to −12 eV, or −17 for Sc 3d and Hf 5d. A shell may have gaps between its marks, so its centre is a mean and needn't be a level. Weight in a distant band can pull a mark far out, and the centre too.", "Densities of states are of both spins, and are converged to about 5%, except beside narrow peaks and in dips. Those at the Fermi level are averaged over about 0.1 eV, so beside a steep edge they take in its tail.", "The rest of the states lies in shells that aren't named, such as most elements' outer s, or in no orbital, as between the atoms. Most metals' empty p shells aren't projected on, so their neighbours' counts and shares take in part of that weight.", "The d shell of Sc is wide enough to take in part of the neighbours' states, so its weight in the filled states and at the Fermi level can be too high.", "These states are calculated without spin–orbit coupling, which would split Hf 5d and Ir 5d."], "values": {"filled_shells": {"Sc 3d": {"electrons_per_atom": 1.8, "centre_eV": -2.04, "lower_mark_eV": -4.3, "upper_mark_eV": -0.3}, "Hf 5d": {"electrons_per_atom": 3.0, "centre_eV": -2.88, "lower_mark_eV": -4.9, "upper_mark_eV": -0.4}, "Ir 5d": {"electrons_per_atom": 8.1, "centre_eV": -3.0, "lower_mark_eV": -4.4, "upper_mark_eV": -1.8}}, "states_at_the_fermi_level_per_eV_per_atom": 0.52, "mean_states_per_eV_per_atom_in_ranges_from_the_fermi_level": {"−1.5 to 0 eV": 0.5, "−0.3 to 0 eV": 0.63, "0 to 0.3 eV": 0.53, "0 to 1.5 eV": 0.48}, "shares_at_the_fermi_level_percent": {"Sc 3d": 36, "Hf 5d": 25, "Ir 5d": 10, "the rest": 29}, "states_at_the_fermi_level_per_eV_per_atom_of_its_element": {"Sc 3d": 0.46, "Hf 5d": 0.65, "Ir 5d": 0.13}}, "structure": {"cell": {"a": 4.467, "c": 5.702}, "sites": [["Sc", "2d", "1/3", "2/3", 0.3453], ["Hf", "1a", 0, 0, 0], ["Ir", "2d", "1/3", "2/3", 0.8397]], "relaxed_in": "r²SCAN", "starting_structure": "a calculated one from the Alexandria database"}, "ground_state": {"method": "r²SCAN", "program": "our DFT code", "energy_above_hull_meV_per_atom": 33, "magnetic_order": "none"}, "notes_on_the_results": {"notes": ["Within 1.5 eV of the Fermi level the density of states, per eV and atom and averaged over about 0.1 eV, is highest (1.06) at the upper end of that range. Within 1.5 eV of the Fermi level it is lowest (0.21) at the lower end of that range."]}, "run_times": {"this_property": ["Our DFT code, r²SCAN single point with density of states (5 atoms, 486 k-points, 3,468-point k-mesh for the density of states): 33 s on 4 vCPUs (AMD EPYC)."]}}